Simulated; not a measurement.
{"formula": "Sc2FeNiC", "space_group": "P4/mmm", "property": "magnetic ground state among collinear orders", "method": {"name": "r²SCAN", "program": "dft", "known_error": "On metals of V to Ni other than oxides and halides in our tests, it told rightly whether a magnet has a net moment or is an antiferromagnet in 82 of 96, made strong magnets' net moments 14% too large on average, and gave moments to 13 of 22 that have no magnetic order. Its competing phases and elements may have used any of our builds. Put on one zero, their energies agreed within 0.13 meV per atom in nine of ten, but about one magnetic run in fifty ended in another state."}, "notes": ["The moments are spins alone, and a site's is that within a sphere whose radius is about 0.4 of its atom's shortest bond.", "r²SCAN puts the magnetic metals Cr, Fe and Co too low in energy beside many of their compounds, so one that has been made can seem unstable, most of all where that element is among its competing phases.", "Plain r²SCAN's moments in the antiferromagnetic metals that we tested were about right where the measured ones are large, but 1 to 2 μB too high where those are about 2 μB or less. Plain r²SCAN also gives moments, small or large, to many metals that have no magnetic order."], "caution": "Some of these results are doubtful; see the notes after them.", "values": {"magnetic_order": "antiferromagnetic", "kind_of_order_is_decided_in_this_method": true, "net_moment_μB_per_formula_unit": 0.0, "site_moments_μB": {"Fe": [1.75, -1.75], "Ni": [0.5, -0.5]}, "list_of_orders": [{"order": "the ground state's order (spins opposed in all of the Fe–Fe pairs at 3.56 Å, all of the Ni–Ni pairs at 3.56 Å and none of the Fe–Fe pairs at 4.52 Å)", "energy_meV_per_magnetic_atom": -59}, {"order": "parallel spins (1.2 μB on Fe and 0.7 μB on Ni)", "energy_meV_per_magnetic_atom": 0}, {"order": "spins opposed in all of the Fe–Fe pairs at 3.56 Å and half at 4.52 Å (no moment on Ni)", "energy_meV_per_magnetic_atom": 2.5}]}, "structure": {"cell": {"a": 4.511, "c": 3.604}, "sites": [["Sc", "2e", 0, 0.5, 0.5], ["Fe", "1a", 0, 0, 0], ["Ni", "1c", 0.5, 0.5, 0], ["C", "1b", 0, 0, 0.5]], "relaxed_in": "r²SCAN", "starting_structure": "a calculated one from the Alexandria database"}, "ground_state": {"method": "r²SCAN", "program": "dft", "energy_above_hull_meV_per_atom": 153}, "notes_on_the_results": {"notes": ["By their coarse meshes of k-points, the list's energies can be several meV off.", "Spins are opposed in all of the Fe–Fe pairs at 3.60 Å and in none at 4.51 Å. The spins form alternating (001) layers, 3.6 Å apart.", "This is the lowest state found from 17 collinear starts. The list's distances and energies, per Fe, are from rougher runs with fewer k-points, on the structure relaxed from parallel spins. With the two compared states relaxed and with the full k-points, this state lies 68 meV per Fe below parallel spins. The list leaves out further states, from +2.9 up."]}}